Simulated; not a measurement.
{"formula": "Rh5Zn3", "space_group": "Cmmm", "property": "relaxed structure and formation energy", "method": {"name": "r²SCAN", "program": "dft", "known_error": "On alloys and other crystals with few anions or none in our tests, it missed measured formation enthalpies by 0.05 eV per atom and volumes by 1.5% on average. Its competing phases and elements may have used any of our builds. Put on one zero, their energies agreed within 0.13 meV per atom in nine of ten, but about one magnetic run in fifty ended in another state."}, "notes": ["A learned potential took the relaxation's first steps, and DFT finished it. No distortion of lower symmetry was looked for, except any that an order of spins or orbitals brings, so the crystal may be unstable against one.", "The hull is built from a list of measured and predicted phases of these elements, in the same method. Most of those were relaxed by a learned potential and then loosely by DFT, which in a few left the potential's cell as it was.", "In our tests the cohesive energies of 22 transition metals missed by 0.4 eV per atom on average, and a compound carries its elements' errors in proportion.", "The states at the Fermi level are averaged over about 0.1 eV.", "A label such as Rh1 counts that element's sites, in the structure's order.", "The formation energy is relative to fcc Rh and hcp Zn.", "Our list of phases has no other structure of this formula, so none was compared."], "values": {"formation_energy_eV_per_atom": -0.235, "energy_above_hull_meV_per_atom": 92, "cohesive_energy_eV_per_atom": 4.19, "band_gap_eV": 0.0, "states_at_fermi_level_per_eV_per_atom": 0.87, "unenhanced_sommerfeld_coefficient_mJ_per_K2_per_mol_of_atoms": 2.06, "density_g_per_cm3": 10.89, "volume_Å3_per_atom": 13.55, "magnetic_order": "none", "dimensions_of_bonding": 3, "is_polar": false, "nearest_neighbours_Å": {"Rh–Zn": 2.56, "Rh–Rh": 2.6}, "neighbours": {"Rh1": "8 Rh (4 at 2.60 and 4 at 2.65 Å) and 6 Zn (4 at 2.92 and 2 at 3.05 Å)", "Rh2": "8 Rh (2 at 2.60, 4 at 2.98 and 2 at 3.05 Å) and 6 Zn at 2.60 Å", "Rh3": "6 Zn (2 at 2.56, 2 at 2.58 and 2 at 2.63 Å) and 7 Rh (2 at 2.65, 1 at 2.90 and 4 at 2.98 Å)", "Zn1": "10 Rh (4 at 2.56, 4 at 2.60 and 2 at 3.05 Å) and 4 Zn at 3.04 Å", "Zn2": "10 Rh at 2.58 to 2.92 Å and 4 Zn (2 at 3.04 and 2 at 3.05 Å)"}, "lowest_mixture_of_other_formulas": [{"formula": "RhZn", "space_group": "Pm-3m", "share_of_atoms": 0.75, "formation_energy_eV_per_atom": -0.436, "structure_is_from": "the Materials Project"}, {"formula": "Rh", "share_of_atoms": 0.25}], "energy_above_that_mixture_meV_per_atom": 92}, "structure": {"cell": {"a": 6.097, "b": 8.433, "c": 4.215}, "sites": [["Rh", "2a", 0, 0, 0], ["Rh", "4e", 0.25, 0.25, 0], ["Rh", "4h", 0.2623, 0, 0.5], ["Zn", "2b", 0.5, 0, 0], ["Zn", "4j", 0, 0.24, 0.5]], "relaxed_in": "r²SCAN", "before_relaxation": {"source": "a calculated one from the Alexandria database", "space_group": "Cmmm", "cell": {"a": 6.168, "b": 8.533, "c": 4.269}, "sites": [["Rh", "2a", 0, 0, 0], ["Rh", "4e", 0.25, 0.25, 0], ["Rh", "4h", 0.2624, 0, 0.5], ["Zn", "2b", 0.5, 0, 0], ["Zn", "4j", 0, 0.2397, 0.5]]}}, "notes_on_the_results": {"notes": ["No lower state came from starting with parallel or opposed spins."]}, "run_times": {"relaxation_and_ground_state": ["The learned potential PET-MAD, first guess at the structure, which DFT may not use (8 atoms): 12 s on 4 vCPUs (AMD EPYC).", "r²SCAN single point, 8 runs (8 atoms): from 8 s (288 k-points, light settings) to 20 s (768 k-points) on 4 vCPUs (Intel Xeon), summing to 1.9 min.", "r²SCAN single point, 4 runs (16 atoms, spin-polarised, light settings): from 8 s (180 k-points) to 18 s (144 k-points) on 16 vCPUs, summing to 55 s.", "r²SCAN relaxation (8 atoms, 360 k-points, 5 steps): 6 s on 16 vCPUs (AMD EPYC).", "r²SCAN single point with band energies (8 atoms, 420 k-points, bands at 346 k-points): 10 s on 16 vCPUs (AMD EPYC).", "Together these used 27 vCPU-minutes."]}}